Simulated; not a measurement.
{"formula": "Tl2GeTeO6", "space_group": "R3", "property": "spin–orbit splittings at the band edges", "method": {"name": "r²SCAN with spin–orbit coupling", "program": "dft", "known_error": "In our tests on 11 semiconductors with no atom heavier than tellurium, r²SCAN's split-off energies were typically 5% under the measured ones (in Carrier and Wei, arXiv:cond-mat/0403409), while its gaps are usually too narrow, and its spin splittings have had only one test against measurement (Sakano et al., arXiv:1205.3005)."}, "notes": ["The bands, and so the gap, were made self-consistent with spin–orbit coupling, with no atom moved.", "The ground state's gap with the coupling is from another run, whose band edges were sought in another way.", "The remaining notes are on the crystal's structure and ground state.", "The gap in r²SCAN+rVV10 is typically 20 to 30% too narrow, by our tests.", "With spin–orbit coupling a gap in r²SCAN+rVV10 is usually too narrow, so it needn't be nearer the real one than the gap without."], "structure": {"cell": {"a": 5.097, "c": 21.817}, "sites": [["Tl", "3a", 0, 0, 0], ["Tl", "3a", 0, 0, 0.2436], ["Ge", "3a", 0, 0, 0.4551], ["Te", "3a", 0, 0, 0.7884], ["O", "9b", 0.0045, 0.6209, 0.1709], ["O", "9b", 0.0044, 0.3836, 0.0725]], "relaxed_in": "r²SCAN+rVV10", "starting_structure": "a calculated one, made by putting other elements into a structure from the Materials Project or the Crystallography Open Database and relaxing it with the learned potential PET-OMat"}, "values": {"r²SCAN_gap_without_the_coupling_eV": 2.71, "r²SCAN_gap_with_the_coupling_eV": 2.61, "valence_top_at": "Γ", "conduction_bottom_at": "Γ", "valence_spin_splitting_meV": 0, "valence_spin_splitting_coefficient_α_eV_Å": "under 0.05", "conduction_spin_splitting_meV": 5, "conduction_spin_splitting_coefficient_α_eV_Å": 0.16}, "ground_state": {"method": "r²SCAN+rVV10", "program": "dft", "energy_above_hull_meV_per_atom": 0, "magnetic_order": "none"}, "notes_on_the_results": {"notes": ["Without the coupling, neither edge is a threefold level that lies clear of the other bands, so no split-off energy is given.", "Spins at the valence edge: the band's two branches lie within 1 meV of each other. Near Γ they have no splitting that is linear in k, or one with a coefficient under 0.05 eV Å. The fit gives about 0.025, which is too small to be resolved here.", "Spins at the conduction edge: the band's two branches lie 4.8 meV apart. The edge lies 0.015 Å⁻¹ from Γ, where time reversal makes them meet, and under 1 meV lower than the band there. Near Γ they part by 2αk, with a linear coefficient α of 0.16 eV Å across [0 0 1] and next to nothing along it. The spins point towards the point or away from it, in a radial pattern. Their component along any one axis makes up at most 50% of their squared length, with each direction of k weighted by its splitting squared. Rashba's pattern makes up 0% of the spins' squared length, with the same weights."]}, "run_times": {"this_property": ["r²SCAN single point, 2 runs (10 atoms): 5 s (81 k-points) and 17 s (256 k-points) on 4 vCPUs.", "r²SCAN single point with band energies, 2 runs (10 atoms, 81 k-points): 14 s (bands at 18 k-points) and 27 s (bands at 68 k-points) on 4 vCPUs (Intel Xeon).", "r²SCAN+SOC single point with band energies (10 atoms, 81 k-points, with a search for the band edges over many further k-points): 15 s on 16 vCPUs (AMD EPYC).", "Together these used 8.2 vCPU-minutes."]}}